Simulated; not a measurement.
{"formula": "TlNdSe2", "space_group": "R-3m", "property": "effective masses", "method": {"name": "r²SCAN+rVV10 without spin–orbit coupling or phonons, as the bare bands' conductivity masses, averaged over each edge's carriers at 300 K", "program": "Our DFT code and BoltzTraP2 26.3.1", "known_error": "We have no test with 4f electrons in the core, and in our tests against HSE06 with spin–orbit coupling, r²SCAN's mean masses were 8% off for the electrons of 12 semiconductors and 13% off for the holes of nine, which were mostly too light."}, "notes": ["A carrier's mass is the harmonic mean over directions.", "The distance to the next band is the least at one k-point, among the states within 0.1 eV of the edge.", "Spin–orbit coupling on its heavy atoms can change the masses markedly.", "Real 4f levels, which are left out, can lie within the gap, and then take the place of a band edge.", "Coordinates of k are in the reciprocal axes of the conventional cell.", "The remaining notes are on the crystal's structure and ground state.", "Nd is calculated as trivalent, with its 4f electrons held in the core, so their moment and levels are left out. Its PAW file is pslibrary's, regenerated with an added f projector that was set by agreement with VASP.", "The gap in r²SCAN+rVV10 is typically 20 to 30% too narrow, by our tests.", "The ground state's values with spin–orbit coupling are our DFT code's without it, plus the changes that VASP finds in r²SCAN, since our DFT code can't add it with our PAW files that hold 4f electrons in the core."], "structure": {"cell": {"a": 4.277, "c": 23}, "sites": [["Tl", "3a", 0, 0, 0], ["Nd", "3b", 0, 0, 0.5], ["Se", "6c", 0, 0, 0.2379]], "relaxed_in": "r²SCAN+rVV10", "starting_structure": "a calculated one from the Materials Project"}, "values": {"electron_mass_mₑ": 0.71, "electron_masses_by_direction_mₑ": {"in the ab plane": 0.5, "along c": 4.2}, "electron_density_of_states_mass_mₑ": 2.4, "effective_density_of_conduction_states_at_300_K_per_cm3": 9.4e+19, "conduction_bottom_at": "zone-boundary point k = (0, 0.5, 1)", "distance_to_the_next_conduction_band_eV": 0.55, "hole_mass_mₑ": 0.29, "hole_masses_by_direction_mₑ": {"in the ab plane": 0.38, "along c": 0.19}, "hole_density_of_states_mass_mₑ": 0.29, "effective_density_of_valence_states_at_300_K_per_cm3": 3.9e+18, "valence_top_at": "zone-boundary point k = (0, 0, 1.5)", "distance_to_the_next_valence_band_eV": 1.03}, "ground_state": {"method": "r²SCAN+rVV10", "program": "our DFT code", "energy_above_hull_meV_per_atom": 0, "magnetic_order_without_4f_moments": "none"}, "run_times": {"this_property": ["Our DFT code, r²SCAN+rVV10 single point with band energies, 6 runs (4 atoms, 81 k-points): from 7 s (bands at 58 k-points) to 16 s (bands at 320 k-points) on 4 vCPUs (AMD EPYC), summing to 66 s.", "BoltzTraP2, band interpolation and Boltzmann transport (4 atoms, 2 bands, 566 irreducible k-points): 42 s on 4 vCPUs (AMD EPYC).", "Together these used 7.2 vCPU-minutes."]}}